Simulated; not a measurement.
{"material": "amorphous SiO₂/largely crystalline HfO₂ with an oxide layer of 75% Th and 25% Mo", "family": "dipole layers between amorphous silica and largely crystalline hafnia", "design": {"dopant": "Mo", "codopant": "Th", "share": 75}, "added_cations_1e14_per_cm2": {"Mo": 1.81, "Th": 5.44}, "method": "Learned potentials made this structure. NEP89 quenched the two films, and PET-MAD relaxed them, and then, with every mass set to 25 u, melted the middle of the stack at 5000 K, held it at 3200 K for 4.5 ps, cooled it to 1400 K in 9 ps and then to 100 K, and relaxed it. r²SCAN at 500 eV (PAW, Γ point, dipole correction) then relaxed it for up to 12 steps, towards 0.12 eV/Å. Atoms tagged 0 stayed where the potentials put them, and those tagged 2 moved as one body. The undoped stacks' and crystalline oxides' values were calculated beforehand in the DFT code, with the same PAW files. A threshold shift is the vacuum step of a blank, which is the same stack with a layer of HfO₂, less this stack's.", "check_against_measurements": "This method missed its check: for six elements, differences between mean shifts were 0.32 V off, where 0.25 was allowed and predicting no change gives 0.44. That supports a large change's direction, and not its size. The other quantities are unchecked. No measured shift was compared for Mo. No measured shift was compared for Th.", "limits": "There is no silicon channel, gate metal or fixed charge, and the layer was put at the interface by hand. The potentials have no explicit long-range electrostatics. PET-MAD's energies favour large dipoles more than r²SCAN's do, so it probably exaggerates differences between layers. The slab's free faces can set its gap. The melt's height is fixed by an assumed volume for each oxide, which the added thickness mostly repeats.", "note": "This is one small glass. Its step scatters from glass to glass by 0.6 to 1.2 V, depending on the layer, so only the mean of many is a prediction. A state's shares are as the DFT code divides it among the atoms, and another division would give other shares.", "zero_of_the_shifts": "The blank only adds HfO₂ to HfO₂, which should shift nothing, yet its vacuum step lies 0.26 ± 0.05 V from that of the stack with no layer, for an unknown cause. So the zero of these shifts is unsure by about that much, and those from the blank were mostly more negative than the measured ones.", "threshold_shift_of_all_cells_V": {"mean": -0.302, "standard_error": 0.068, "cells": 125, "mean_from_the_stack_with_no_layer": -0.033}, "r2SCAN": {"vacuum_step_hafnia_less_silica_eV": -1.002, "slab_gap_eV": 3.1, "highest_filled_state_shares": {"O": 0.95, "Si": 0.0, "Hf": 0.03, "Mo": 0.0, "Th": 0.02}, "lowest_empty_state_shares": {"O": 0.4, "Si": 0.01, "Hf": 0.01, "Mo": 0.55, "Th": 0.03}, "threshold_shift_V": 0.086, "largest_force_left_eV_per_angstrom": 0.114, "dopants": {"Mo": {"effective_coordination_number": 3.9, "oxygen_bond_angstrom": 1.777, "share_of_its_oxygens_on_Si": 0.25, "share_of_its_oxygens_on_Hf": 0.38}, "Th": {"effective_coordination_number": 6.21, "oxygen_bond_angstrom": 2.362, "share_of_its_oxygens_on_Si": 0.23, "share_of_its_oxygens_on_Hf": 0.68}}, "Si_O_Si_bridges": 43, "oxygens_on_one_Si": 10, "O_O_bonds": 0}, "structure_from_the_learned_potentials": {"cell_angstrom": [10.5, 10.5, 31.0], "elements": "O O O O O O O O O O Si O O Si O Si O Si Si Si O O Si O Si Si O O O O O O O O O Si Si Si Si O O O O Si Si Si Si O O O O O O Si O Si Si Si O Si Si O O O Si O O O O O O O O O Hf O O Hf O O O O Hf Hf O Hf Hf O O O O O O O Hf Hf Hf O O O Hf O O O O Hf O O O O O Hf Hf O O O O Hf O O O Hf Hf O O Hf Hf O O O Hf O Hf O O Hf Hf O Hf O Hf O O O Mo O O O Th Th Th O O O Mo Th O O O Th O O O O O O O O Th O", "tags": "11111101011001100110110011000111111010000000110010101101010001010100000021221212222211112112111112211221111222121222221121212211222221111121221111111111111111111111111111", "positions_angstrom": [[3.79, 4.25, 12.919], [5.392, 8.012, 15.303], [9.388, 10.133, 11.168], [1.254, 0.629, 10.591], [9.892, 5.012, 11.436], [9.972, 4.185, 13.841], [4.453, 9.65, 7.24], [10.327, 0.439, 13.442], [8.537, 1.467, 6.791], [8.239, 7.029, 10.966], [3.196, 5.648, 12.4], [7.376, 3.233, 5.478], [0.946, 4.693, 7.48], [4.08, 2.671, 12.764], [5.915, 0.084, 11.145], [6.876, 3.673, 9.402], [5.668, 2.308, 7.003], [6.502, 10.137, 12.618], [1.796, 2.175, 10.82], [7.638, 4.477, 6.519], [7.54, 4.602, 10.531], [6.957, 2.118, 9.867], [7.037, 1.801, 6.263], [3.736, 7.984, 9.299], [6.152, 9.489, 15.394], [10.445, 10.322, 9.982], [4.227, 7.091, 6.892], [0.634, 2.072, 7.071], [2.06, 8.692, 7.373], [2.709, 7.67, 15.47], [5.675, 2.544, 12.909], [3.587, 5.882, 10.815], [7.828, 0.467, 13.075], [1.091, 3.052, 11.984], [0.477, 9.481, 15.688], [10.15, 5.696, 7.504], [7.037, 7.147, 12.078], [1.544, 3.213, 7.809], [5.978, 0.838, 9.65], [6.539, 0.26, 5.886], [0.088, 8.867, 9.206], [5.784, 6.479, 8.868], [7.687, 3.846, 8.017], [4.573, 2.698, 8.129], [4.129, 6.996, 14.938], [4.672, 6.858, 10.047], [0.469, 8.68, 7.624], [9.09, 5.178, 6.378], [5.633, 7.229, 11.266], [5.279, 3.87, 9.044], [7.095, 8.642, 12.65], [10.352, 9.984, 6.848], [3.338, 2.105, 11.408], [9.255, 0.788, 12.3], [9.738, 0.863, 8.978], [0.405, 4.421, 12.554], [5.798, 6.813, 7.261], [8.847, 5.648, 10.438], [4.536, 1.378, 9.085], [9.944, 0.983, 7.378], [3.575, 8.362, 7.71], [8.46, 1.983, 15.012], [6.461, 5.6, 6.432], [3.29, 1.924, 14.068], [6.073, 9.755, 7.103], [3.828, 6.817, 13.343], [9.519, 5.755, 8.997], [6.605, 8.215, 6.951], [3.15, 3.108, 7.468], [6.627, 10.364, 8.518], [1.504, 2.949, 9.397], [10.481, 7.232, 7.106], [4.616, 1.431, 23.704], [4.45, 5.458, 19.848], [1.114, 8.152, 25.094], [1.112, 9.406, 23.511], [10.454, 6.733, 15.214], [6.363, 5.567, 23.994], [6.278, 5.434, 17.783], [1.116, 6.68, 23.706], [6.362, 4.193, 25.464], [8.11, 9.408, 23.511], [9.864, 5.569, 23.994], [4.616, 2.9, 25.096], [6.272, 5.355, 21.922], [1.157, 4.129, 21.385], [9.249, 0.139, 15.094], [1.062, 0.032, 19.725], [8.113, 6.683, 23.704], [5.622, 10.241, 14.013], [2.951, 3.016, 20.966], [1.117, 4.155, 23.514], [6.406, 8.13, 21.045], [6.356, 0.087, 21.883], [4.581, 4.182, 21.392], [9.893, 1.357, 19.908], [1.278, 9.437, 21.418], [2.866, 1.753, 25.522], [2.863, 4.194, 25.472], [0.299, 2.39, 21.257], [7.953, 4.309, 21.321], [9.859, 1.754, 25.521], [2.866, 7.004, 25.522], [6.126, 2.951, 21.09], [6.787, 7.809, 17.894], [6.063, 6.747, 19.442], [1.339, 5.27, 19.749], [6.363, 9.444, 25.469], [8.114, 1.436, 23.696], [4.614, 6.683, 23.702], [2.914, 0.182, 21.711], [9.861, 0.318, 23.995], [6.373, 1.781, 19.492], [6.362, 7.002, 25.521], [9.864, 7.004, 25.52], [4.62, 9.407, 23.509], [4.611, 4.155, 23.513], [2.863, 0.318, 23.994], [0.3, 2.347, 18.475], [8.382, 2.779, 20.056], [1.113, 1.431, 23.711], [4.669, 9.349, 21.24], [4.615, 8.152, 25.094], [7.064, 2.536, 17.746], [2.864, 9.445, 25.463], [8.114, 2.902, 25.09], [8.006, 9.441, 17.895], [7.858, 0.268, 19.603], [8.114, 4.16, 23.508], [6.368, 1.751, 25.519], [8.113, 8.152, 25.095], [9.862, 4.196, 25.465], [6.366, 0.315, 23.993], [0.923, 7.746, 20.452], [4.82, 0.32, 19.772], [2.783, 6.773, 20.291], [7.936, 9.452, 21.331], [9.834, 5.121, 21.773], [1.114, 2.904, 25.098], [8.77, 8.514, 19.728], [2.865, 5.566, 23.999], [9.859, 9.445, 25.466], [9.823, 10.338, 21.754], [2.843, 5.436, 21.907], [0.964, 7.819, 16.087], [2.996, 8.177, 21.728], [1.312, 7.312, 17.769], [9.179, 5.243, 17.319], [2.854, 1.422, 19.38], [9.141, 2.999, 16.904], [9.923, 6.603, 19.123], [9.125, 0.464, 17.131], [6.198, 10.23, 16.817], [7.312, 4.307, 15.51], [2.336, 1.959, 15.668], [7.778, 3.556, 13.279], [9.023, 2.305, 11.876], [4.646, 2.684, 18.682], [2.81, 3.451, 16.416], [5.348, 3.842, 16.772], [4.534, 5.618, 15.628], [2.866, 0.785, 16.854], [9.305, 7.967, 17.229], [7.216, 6.017, 13.229], [4.307, 7.986, 19.6], [1.594, 5.55, 12.642], [7.864, 5.758, 19.948], [0.59, 1.92, 15.593], [7.746, 6.498, 16.102], [7.804, 9.108, 15.318]]}, "structure_after_r2SCAN": {"cell_angstrom": [10.5, 10.5, 31.0], "elements": "O O O O O O O O O O Si O O Si O Si O Si Si Si O O Si O Si Si O O O O O O O O O Si Si Si Si O O O O Si Si Si Si O O O O O O Si O Si Si Si O Si Si O O O Si O O O O O O O O O Hf O O Hf O O O O Hf Hf O Hf Hf O O O O O O O Hf Hf Hf O O O Hf O O O O Hf O O O O O Hf Hf O O O O Hf O O O Hf Hf O O Hf Hf O O O Hf O Hf O O Hf Hf O Hf O Hf O O O Mo O O O Th Th Th O O O Mo Th O O O Th O O O O O O O O Th O", "tags": "11111101011001100110110011000111111010000000110010101101010001010100000021221212222211112112111112211221111222121222221121212211222221111121221111111111111111111111111111", "positions_angstrom": [[3.784, 4.37, 12.875], [5.217, 8.128, 15.14], [9.302, 10.136, 11.114], [1.211, 0.636, 10.618], [9.797, 5.042, 11.448], [9.906, 4.229, 13.826], [4.453, 9.65, 7.24], [10.23, 0.508, 13.34], [8.537, 1.467, 6.791], [8.219, 7.108, 10.9], [3.113, 5.732, 12.336], [7.376, 3.233, 5.478], [0.946, 4.693, 7.48], [4.022, 2.776, 12.708], [5.84, 0.091, 11.102], [6.876, 3.673, 9.402], [5.668, 2.308, 7.003], [6.419, 10.212, 12.575], [1.738, 2.191, 10.828], [7.638, 4.477, 6.519], [7.491, 4.662, 10.507], [6.958, 2.121, 9.86], [7.037, 1.801, 6.263], [3.736, 7.984, 9.299], [5.942, 9.626, 15.301], [10.422, 10.315, 9.986], [4.227, 7.091, 6.892], [0.634, 2.072, 7.071], [2.06, 8.692, 7.373], [2.518, 8.026, 15.355], [5.611, 2.613, 12.796], [3.541, 5.892, 10.753], [7.739, 0.559, 12.987], [1.021, 3.075, 11.98], [0.319, 9.716, 15.625], [10.15, 5.696, 7.504], [7.033, 7.249, 12.024], [1.544, 3.213, 7.809], [5.978, 0.838, 9.65], [6.539, 0.26, 5.886], [0.088, 8.867, 9.206], [5.784, 6.479, 8.868], [7.687, 3.846, 8.017], [4.573, 2.698, 8.129], [3.845, 7.232, 14.811], [4.658, 6.854, 10.033], [0.469, 8.68, 7.624], [9.09, 5.178, 6.378], [5.61, 7.216, 11.26], [5.279, 3.87, 9.044], [7.035, 8.73, 12.617], [10.352, 9.984, 6.848], [3.284, 2.171, 11.378], [9.167, 0.844, 12.192], [9.738, 0.863, 8.978], [0.338, 4.449, 12.542], [5.798, 6.813, 7.261], [8.806, 5.7, 10.418], [4.536, 1.378, 9.085], [9.944, 0.983, 7.378], [3.575, 8.362, 7.71], [8.275, 2.15, 14.856], [6.461, 5.6, 6.432], [3.235, 2.096, 14.031], [6.073, 9.755, 7.103], [3.637, 7.005, 13.204], [9.519, 5.755, 8.997], [6.605, 8.215, 6.951], [3.15, 3.108, 7.468], [6.627, 10.364, 8.518], [1.504, 2.949, 9.397], [10.481, 7.232, 7.106], [4.191, 1.723, 23.268], [4.017, 5.69, 19.379], [0.689, 8.444, 24.657], [0.686, 9.698, 23.074], [10.405, 6.928, 15.094], [5.938, 5.86, 23.557], [5.942, 5.623, 17.427], [0.691, 6.973, 23.27], [5.937, 4.485, 25.027], [7.685, 9.7, 23.074], [9.438, 5.862, 23.557], [4.19, 3.193, 24.659], [5.84, 5.629, 21.471], [0.771, 4.364, 20.988], [9.125, 0.345, 14.991], [0.653, 0.192, 19.327], [7.688, 6.976, 23.267], [5.475, 10.365, 13.902], [2.538, 3.249, 20.66], [0.692, 4.447, 23.077], [6.001, 8.391, 20.638], [5.932, 0.382, 21.449], [4.161, 4.437, 20.938], [9.508, 1.523, 19.595], [0.876, 9.632, 21.016], [2.44, 2.045, 25.085], [2.438, 4.486, 25.036], [-0.113, 2.618, 20.907], [7.527, 4.513, 20.902], [9.434, 2.046, 25.084], [2.44, 7.297, 25.085], [5.782, 3.217, 20.71], [6.655, 7.924, 17.582], [5.669, 6.944, 19.052], [0.936, 5.418, 19.31], [5.938, 9.737, 25.032], [7.689, 1.728, 23.259], [4.189, 6.975, 23.266], [2.484, 0.43, 21.31], [9.436, 0.61, 23.558], [5.939, 1.953, 19.153], [5.937, 7.294, 25.084], [9.438, 7.296, 25.083], [4.194, 9.699, 23.072], [4.186, 4.448, 23.076], [2.438, 0.611, 23.557], [0.061, 2.554, 18.222], [8.047, 3.03, 19.54], [0.688, 1.723, 23.274], [4.267, 9.593, 20.774], [4.19, 8.444, 24.657], [6.609, 2.66, 17.386], [2.439, 9.737, 25.026], [7.688, 3.194, 24.653], [7.779, 9.604, 17.663], [7.468, 0.476, 19.286], [7.688, 4.452, 23.071], [5.943, 2.043, 25.082], [7.688, 8.445, 24.658], [9.437, 4.488, 25.028], [5.941, 0.608, 23.556], [0.463, 7.856, 20.268], [4.37, 0.559, 19.353], [2.365, 7.029, 19.696], [7.509, 9.694, 20.97], [9.422, 5.37, 21.323], [0.688, 3.196, 24.661], [8.453, 8.731, 19.466], [2.439, 5.858, 23.562], [9.433, 9.738, 25.03], [9.411, 10.63, 21.36], [2.44, 5.716, 21.452], [0.767, 8.059, 16.045], [2.616, 8.441, 21.162], [1.261, 7.538, 17.738], [8.894, 5.422, 17.06], [2.38, 1.701, 19.027], [8.794, 3.19, 16.8], [9.545, 6.765, 18.899], [8.896, 0.693, 17.025], [5.913, 10.358, 16.717], [7.031, 4.447, 15.271], [2.047, 2.039, 15.486], [7.707, 3.636, 13.161], [8.968, 2.355, 11.752], [4.249, 2.987, 18.446], [2.407, 3.52, 16.311], [4.958, 4.014, 16.478], [4.052, 5.814, 15.494], [2.595, 0.86, 16.647], [9.228, 8.166, 17.026], [7.252, 6.168, 13.204], [3.986, 8.213, 19.106], [1.521, 5.573, 12.578], [7.47, 5.965, 19.578], [0.303, 1.958, 15.419], [7.51, 6.634, 15.8], [7.612, 9.32, 15.262]]}, "run_times": ["melt and quench of 2 cells with the learned potential PET-MAD, 64 runs (170 atoms): 2,316 to 6,025 s each on 4 vCPUs (AMD EPYC, Intel Xeon).", "r²SCAN relaxation, 127 runs (170 atoms): 137 to 1,621 s each on 16 vCPUs (AMD EPYC, Intel Xeon).", "HSE06 single point, 4 runs (170 atoms): 528 to 2,302 s each on 16 vCPUs (AMD EPYC, Intel Xeon)."]}